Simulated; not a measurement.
{"property": "hyperfine couplings of a paramagnetic defect, as ESR and ENDOR would see them", "host": "bixbyite In₂O₃", "formula": "In2O3", "defect": "a vacancy of In", "symbol": "v_In", "charge": 2, "spin_S": "3/2", "lies_on": "site 2 of In's 2 kinds (6 O at a mean 2.19 Å in the crystal)", "method": "Every coupling is calculated by DFT, and not measured, in the plane-wave PAW program VASP 6.6.1 (a patched build), with the tensors as in Szász, Hornos, Marsman and Gali (Phys. Rev. B 88, 075202). Each is under its method's name: the screened hybrid HSE06; DD-PBE0, an unscreened hybrid with a share of 1/ε∞ = 0.232 of exact exchange (with ε∞ from r²SCAN in our DFT code); the meta-GGA r²SCAN; or the GGA PBEsol. With less exact exchange a trapped carrier tends to spread further. The cell has 160 sites, on r²SCAN's lattice from our DFT code, with the Γ point alone, a cutoff of 400 eV and the PAW files In_d and O. The starting structure and the spin came from an earlier search over sites, shapes and spins, in r²SCAN and HSE06 in our DFT code. HSE06 relaxed it at that spin, aiming at forces under 0.05 eV/Å. Each method was then made self-consistent at that one structure and spin, from HSE06's orbitals. The contact term includes VASP's perturbative term for the core's polarisation at O, which VASP finds with a GGA's potential in every method. It leaves out the frozen core's polarisation at In. No zero-field splitting is given, since this method can't give one for spins on heavier atoms or on separate anions. The calculation is scalar-relativistic, with no spin–orbit coupling, and so has no g shift and no orbital term. It has no vibrations either. Nuclear spins, moments and abundances are from EasySpin's table, after Stone (IAEA INDC(NDS)-0658 and 0650).", "lab_check": "For nuclei other than transition-metal guests' own, the method passed its check against 73 measured couplings of 45 centres: HSE06's median error in a coupling's size was 7%, with 65 within 30%. DD-PBE0's was 7%, r²SCAN's 10% and PBEsol's 19%. HSE06's median error in 16 measured quadrupole couplings' sizes was 8%, and 58 of 71 centres had the point group of their source's model. Signs weren't checked, and many of the measured values were read from abstracts or from others' tables. Another 8 measured centres have no finished calculation.", "known_error": "In tests in HSE06 on a few centres, the largest coupling of the atom with the most spin changed by up to 7% in a cell twice as large (5 centres, in SiC, AlN, Si₃N₄ and HfO₂), by up to 3% with a higher cutoff and finer grids (9 centres), and by under 1% when relaxed further (10). In the first two of those tests, weaker couplings changed by up to 11% and 6%. All of those were at the Γ point. For five more centres in smaller cells of InGaZnO₄, In₂O₃ and ZnO, three of them at a mean-value point, the higher cutoff and finer grids changed none by over 4%. In narrower gaps the spin reaches further, and the errors are larger: for Se⁺ in Si, in PBEsol, 512 sites on a mesh changed the nearest Si's coupling by about 20%, and a weaker one by over a factor of two. Each PAW file was tested on a few small radicals or free ions, against all-electron X2C in PySCF in the same functional, with the coupling's operator by our own code. Each isotope below has VASP's error in a for the worst test with s-like spin, and for the worst with pure p or d spin, whose a comes from polarisation alone, where there was such a test. Those errors are percentages of the all-electron HSE06 value, and a positive one lies on the side away from zero. With p or d spin, much of r²SCAN's and PBEsol's difference from HSE06 in a is this error in the core's treatment, so b and the atoms' spins compare the functionals more fairly. The field gradients weren't tested in that way. Quadrupole couplings of B, Zn, Ga, Ge and In may be somewhat off. Searching 61 defects again, with three times the random moves, found a lower state at 7 of their 183 stable charges (4%).", "definitions": "Couplings are for H = S·A·I, with the state's whole spin S, and include the sign of the isotope's magnetic moment. The isotropic part a is the contact term. The axial part b is half of the dipolar principal value of largest size, so an axial tensor has a + 2b along its axis and a − b across it. At g = 2, 28.0 MHz splits a line by 1 mT. Vzz is the electric field gradient's principal value of largest size, and η is |Vxx − Vyy|/|Vzz|. In the methods other than HSE06, b and Vzz are from the principal values whose axes lie nearest to HSE06's. An atom's spin is the net spin, in electrons, of all the space that is nearer to it than to any other atom, so a vacancy's is shared among its neighbours. The parts by angular momentum are those within its PAW sphere, which misses much of a diffuse orbital and can take in some of a neighbour's. Places are in Å from the defect's middle. They and the axes are in the Cartesian frame of the primitive cell below. A small v is a vacancy.", "notes": ["The search met a lower state, at this charge or another, in which the host had rearranged further or another defect had formed. That state wasn't taken as a start.", "The search left doubts about this state, such as whether the rearranged host holds its carrier as much as the defect does, or whether it's the lowest.", "Another state, with Sz = 1/2, was relaxed too, and in HSE06 lies 0.00 eV above this one, which is too close to tell which is the ground state. That one has opposed spins, and so is a mixture of spin states, whose own energies usually lie further apart.", "In PBEsol a level is partly filled, or a filled one lies above an empty one, so there the state isn't a gapped ground state at this spin."], "structure_in_HSE06": {"in_words": "A 6-fold site of In is empty. Of the host's other atoms, these have drawn together: O–O from 2.96 to 1.31 Å. Of the host's other atoms, these have drawn apart: In–O from 2.23 to 3.15 Å and O–In from 2.23 to 3.15 Å.", "atoms_as_element_x_y_z_spin": ["O 1.76 0.44 -0.48 0.48", "O 1.76 -0.44 0.49 0.48", "O -1.19 1.48 -1.25 0.04", "O -1.19 -1.47 1.25 0.04", "O -0.91 -1.42 -1.81 0.91", "O -0.91 1.43 1.81 0.91"]}, "spin_on_all_atoms_by_element": {"HSE06": {"In": -0.04, "O": 3.04}, "DD-PBE0": {"In": -0.04, "O": 3.04}, "r²SCAN": {"In": -0.05, "O": 3.05}, "PBEsol": {"In": -0.03, "O": 3.03}}, "isotopes": {"¹⁷O": {"I": "5/2", "γ/2π_MHz/T": -5.774, "Q_barn": -0.0256, "natural_abundance_percent": 0.038, "tests_on_radicals": {"with s-like spin": {"all_electron_a_in_HSE06_MHz": -275, "VASP's_error_percent": {"HSE06": 3, "r²SCAN": 15, "PBEsol": 6}}, "with pure p spin": {"all_electron_a_in_HSE06_MHz": -58.8, "VASP's_error_percent": {"HSE06": 5, "r²SCAN": 69, "PBEsol": 19}}, "VASP's_error_in_b_in_HSE06_percent": 2}}, "¹¹⁵In": {"I": "9/2", "γ/2π_MHz/T": 9.386, "Q_barn": 0.77, "natural_abundance_percent": 95.71, "tests_on_radicals": {"with s-like spin": {"all_electron_a_in_HSE06_MHz": 3007, "VASP's_error_percent": {"HSE06": -3, "r²SCAN": 0, "PBEsol": 1}}, "with pure p spin": {"all_electron_a_in_HSE06_MHz": -489, "VASP's_error_percent": {"HSE06": -3, "r²SCAN": 2, "PBEsol": -2}}, "VASP's_error_in_b_in_HSE06_percent": 0}}}, "about_the_shells": "No symmetry was imposed on the runs. The approximate point group has those of the crystal's operations that keep the nearby atoms within 0.07 Å (0.2 Å in a flexible network, if its bonds match), and the main spins and their couplings within 15%, in HSE06 or on a mesh if one was run. Spins and tensors are averaged over it, since the supercell and its k-point often have less symmetry than the defect. Where they split like nuclei by more than that, the group found is too low. A shell is the nuclei of one element that lie about as far from the defect's middle and whose principal values match within about 5% of the largest, by symmetry or by chance. Its values are their mean, and its place, neighbours and axis are those of one of them. Only the defect's own atoms, those with the most spin and the most strongly coupled are given, and none that lies nearly as close to the defect's image in the next cell. The values are for one frozen structure, whose spin can be gathered on fewer atoms than ESR finds. A real centre that hops or tunnels between like distortions shows their average, and one on another of the host's sites may differ.", "approximate_point_group": "C2", "shells": [{"nucleus": "¹⁷O", "count": 2, "role": "the one with the most spin in HSE06", "place_Å": "-0.91 -1.42 -1.81", "neighbours": "3 In at 2.17 to 2.27 Å", "spin_on_each_atom": {"HSE06": 0.913, "DD-PBE0": 0.907, "r²SCAN": 0.796, "PBEsol": 0.573}, "spin_in_its_sphere_in_HSE06": {"s": 0.013, "p": 0.715}, "isotropic_a_MHz": {"HSE06": -16.0, "DD-PBE0": -15.5, "r²SCAN": -30.3, "PBEsol": -6.63}, "core's_part_of_a_in_HSE06_MHz": 37.6, "axial_b_MHz": {"HSE06": -43.7, "DD-PBE0": -43.5, "r²SCAN": -38.7, "PBEsol": -27.1}, "principal_values_in_HSE06_MHz": [-103, 27.8, 27.6], "axis_of_b_in_HSE06": "0.56 0.62 0.55", "quadrupole_coupling_eQVzz/h_MHz": {"HSE06": -14.6, "DD-PBE0": -14.5, "r²SCAN": -12.3, "PBEsol": -7.11}, "η_in_HSE06": 0.18}, {"nucleus": "¹⁷O", "count": 2, "place_Å": "1.76 -0.44 0.49", "from_the_nearest_atom_with_the_most_spin_Å": 3.51, "neighbours": "1 O at 1.31 Å and 1 In at 2.47 Å", "spin_on_each_atom": {"HSE06": 0.48, "DD-PBE0": 0.479, "r²SCAN": 0.468, "PBEsol": 0.508}, "spin_in_its_sphere_in_HSE06": {"s": 0.009, "p": 0.399}, "isotropic_a_MHz": {"HSE06": -15.9, "DD-PBE0": -15.2, "r²SCAN": -23.2, "PBEsol": -8.14}, "core's_part_of_a_in_HSE06_MHz": 23.3, "axial_b_MHz": {"HSE06": -28.0, "DD-PBE0": -27.9, "r²SCAN": -27.3, "PBEsol": -23.1}, "principal_values_in_HSE06_MHz": [-72.0, 13.1, 11.1], "axis_of_b_in_HSE06": "1.00 0.01 -0.01", "quadrupole_coupling_eQVzz/h_MHz": {"HSE06": -14.0, "DD-PBE0": -14.0, "r²SCAN": -14.1, "PBEsol": -13.2}, "η_in_HSE06": 0.98}, {"nucleus": "¹¹⁵In", "count": 2, "place_Å": "0.41 2.97 2.58", "from_the_nearest_atom_with_the_most_spin_Å": 2.17, "neighbours": "6 O at 2.13 to 2.20 Å", "spin_on_each_atom": {"HSE06": -0.004, "DD-PBE0": -0.003, "r²SCAN": -0.004, "PBEsol": -0.003}, "spin_in_its_sphere_in_HSE06": {"s": -0.005, "p": -0.005, "d": 0.003}, "isotropic_a_MHz": {"HSE06": -39.4, "DD-PBE0": -39.2, "r²SCAN": -45.8, "PBEsol": -39.9}, "axial_b_MHz": {"HSE06": 0.31, "DD-PBE0": 0.32, "r²SCAN": 0.33, "PBEsol": 0.31}, "principal_values_in_HSE06_MHz": [-40.0, -39.6, -38.8], "axis_of_b_in_HSE06": "0.58 0.71 -0.39", "quadrupole_coupling_eQVzz/h_MHz": {"HSE06": -120, "DD-PBE0": -120, "r²SCAN": -113, "PBEsol": -116}, "η_in_HSE06": 0.45}, {"nucleus": "¹¹⁵In", "count": 2, "place_Å": "-2.27 -0.12 2.51", "from_the_nearest_atom_with_the_most_spin_Å": 2.18, "neighbours": "6 O at 2.13 to 2.23 Å", "spin_on_each_atom": {"HSE06": -0.006, "DD-PBE0": -0.005, "r²SCAN": -0.007, "PBEsol": -0.006}, "spin_in_its_sphere_in_HSE06": {"s": -0.004, "p": -0.006}, "isotropic_a_MHz": {"HSE06": -30.1, "DD-PBE0": -29.7, "r²SCAN": -33.6, "PBEsol": -36.3}, "axial_b_MHz": {"HSE06": -0.67, "DD-PBE0": -0.66, "r²SCAN": -0.74, "PBEsol": -0.54}, "principal_values_in_HSE06_MHz": [-31.4, -29.7, -29.1], "axis_of_b_in_HSE06": "0.64 0.75 -0.12", "quadrupole_coupling_eQVzz/h_MHz": {"HSE06": 158, "DD-PBE0": 157, "r²SCAN": 147, "PBEsol": 150}, "η_in_HSE06": 0.07}, {"nucleus": "¹¹⁵In", "count": 2, "place_Å": "-2.19 2.51 0.28", "from_the_nearest_atom_with_the_most_spin_Å": 2.27, "neighbours": "6 O at 2.10 to 2.27 Å", "spin_on_each_atom": {"HSE06": -0.004, "DD-PBE0": -0.004, "r²SCAN": -0.005, "PBEsol": -0.004}, "spin_in_its_sphere_in_HSE06": {"s": -0.004, "p": -0.004, "d": 0.001}, "isotropic_a_MHz": {"HSE06": -30.0, "DD-PBE0": -29.9, "r²SCAN": -42.5, "PBEsol": -45.5}, "axial_b_MHz": {"HSE06": -0.44, "DD-PBE0": -0.43, "r²SCAN": -0.52, "PBEsol": -0.42}, "principal_values_in_HSE06_MHz": [-30.8, -29.7, -29.4], "axis_of_b_in_HSE06": "0.69 -0.42 0.59", "quadrupole_coupling_eQVzz/h_MHz": {"HSE06": 125, "DD-PBE0": 125, "r²SCAN": 122, "PBEsol": 129}, "η_in_HSE06": 0.71}, {"nucleus": "¹¹⁵In", "count": 2, "place_Å": "2.95 0.07 2.59", "from_the_nearest_atom_with_the_most_spin_Å": 4.16, "neighbours": "6 O at 2.12 to 2.47 Å", "spin_on_each_atom": {"HSE06": -0.001, "DD-PBE0": -0.001, "r²SCAN": -0.001, "PBEsol": 0.0}, "spin_in_its_sphere_in_HSE06": {"s": -0.001, "p": -0.001, "d": 0.001}, "isotropic_a_MHz": {"HSE06": -10.7, "DD-PBE0": -10.5, "r²SCAN": -13.1, "PBEsol": -15.3}, "axial_b_MHz": {"HSE06": 0.25, "DD-PBE0": 0.25, "r²SCAN": 0.16, "PBEsol": 0.42}, "principal_values_in_HSE06_MHz": [-11.1, -10.9, -10.2], "axis_of_b_in_HSE06": "0.50 -0.08 0.86", "quadrupole_coupling_eQVzz/h_MHz": {"HSE06": 211, "DD-PBE0": 210, "r²SCAN": 196, "PBEsol": 201}, "η_in_HSE06": 0.35}, {"nucleus": "¹¹⁵In", "count": 2, "place_Å": "2.99 2.63 -0.25", "from_the_nearest_atom_with_the_most_spin_Å": 4.57, "neighbours": "5 O at 2.10 to 2.19 Å", "spin_on_each_atom": {"HSE06": -0.001, "DD-PBE0": -0.001, "r²SCAN": -0.001, "PBEsol": 0.0}, "spin_in_its_sphere_in_HSE06": {"s": -0.001, "p": -0.001, "d": 0.001}, "isotropic_a_MHz": {"HSE06": -9.8, "DD-PBE0": -9.67, "r²SCAN": -10.9, "PBEsol": -12.4}, "axial_b_MHz": {"HSE06": 0.28, "DD-PBE0": 0.28, "r²SCAN": 0.2, "PBEsol": 0.43}, "principal_values_in_HSE06_MHz": [-10.2, -9.91, -9.25], "axis_of_b_in_HSE06": "0.67 0.74 -0.11", "quadrupole_coupling_eQVzz/h_MHz": {"HSE06": 290, "DD-PBE0": 290, "r²SCAN": 274, "PBEsol": 279}, "η_in_HSE06": 0.22}, {"nucleus": "¹¹⁵In", "count": 1, "place_Å": "-5.11 0.00 0.00", "from_the_nearest_atom_with_the_most_spin_Å": 4.79, "neighbours": "6 O at 2.15 to 2.24 Å", "spin_on_each_atom": {"HSE06": 0.0, "DD-PBE0": 0.0, "r²SCAN": 0.0, "PBEsol": 0.0}, "spin_in_its_sphere_in_HSE06": {"s": -0.001}, "isotropic_a_MHz": {"HSE06": -5.52, "DD-PBE0": -5.53, "r²SCAN": -9.2, "PBEsol": -11.2}, "axial_b_MHz": {"HSE06": -0.14, "DD-PBE0": -0.14, "r²SCAN": -0.17, "PBEsol": -0.26}, "principal_values_in_HSE06_MHz": [-5.79, -5.47, -5.29], "axis_of_b_in_HSE06": "0.00 0.84 -0.54", "quadrupole_coupling_eQVzz/h_MHz": {"HSE06": -81.2, "DD-PBE0": -81.1, "r²SCAN": -77.4, "PBEsol": -80.7}, "η_in_HSE06": 0.93}], "agreement_between_methods": {"about": "Each is against HSE06. The overlap is 1 − Σ|s − s′|/Σ(|s| + |s′|) over all atoms, and is 1 where their spins are the same. The counts and the mean are over the shells above that have a principal value of 5 MHz or more in HSE06, and the mean is of the changes' sizes, in the principal value whose axis lies nearest to that of HSE06's largest. DD-PBE0 has nearly HSE06's share of exact exchange in this host, so their agreement is little test.", "DD-PBE0": {"overlap_of_the_atoms'_spins": 1.0, "shells_with_the_same_sign_of_a": "8 of 8", "same_strongest_shell": true, "mean_change_in_the_largest_principal_value_percent": 1}, "r²SCAN": {"overlap_of_the_atoms'_spins": 0.91, "shells_with_the_same_sign_of_a": "8 of 8", "same_strongest_shell": true, "mean_change_in_the_largest_principal_value_percent": 22}, "PBEsol": {"overlap_of_the_atoms'_spins": 0.78, "shells_with_the_same_sign_of_a": "8 of 8", "same_strongest_shell": true, "mean_change_in_the_largest_principal_value_percent": 39}}, "host_crystal": {"space_group": "Ia-3", "primitive_cell_Å": ["5.0785 5.0785 5.0785", "5.0785 -5.0785 -5.0785", "-5.0785 5.0785 -5.0785"], "supercell_matrix": [[-1, 1, 0], [-1, -1, -2], [-1, -2, -1]], "nearest_image_Å": 14.4}, "run_times": ["a rough start in PBEsol or PBEsol+U, an HSE06 relaxation, and the couplings in HSE06 and then in the three other methods, in VASP (159 atoms): 11,696 s on 32 vCPUs (AMD EPYC).", "a rough start in PBEsol or PBEsol+U and an HSE06 relaxation of the other state, in VASP (159 atoms): 9,148 s on 32 vCPUs (AMD EPYC)."]}